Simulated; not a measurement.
{"formula": "WPd9Zn2", "space_group": "P4/mmm", "property": "relaxed structure and formation energy", "method": {"name": "r²SCAN", "program": "dft", "known_error": "On alloys and other crystals with few anions or none in our tests, it missed measured formation enthalpies by 0.05 eV per atom and volumes by 1.5% on average. Its competing phases and elements may have used any of our builds. Put on one zero, their energies agreed within 0.13 meV per atom in nine of ten, but about one magnetic run in fifty ended in another state."}, "notes": ["A learned potential took the relaxation's first steps, and DFT finished it. No distortion of lower symmetry was looked for, except any that an order of spins or orbitals brings, so the crystal may be unstable against one.", "The values with spin–orbit coupling rest on a further run, with no atom moved. All the others leave it out.", "The hull is built from a list of measured and predicted phases of these elements, in the same method. Most of those were relaxed by a learned potential and then loosely by DFT, which in a few left the potential's cell as it was.", "In our tests the cohesive energies of 22 transition metals missed by 0.4 eV per atom on average, and a compound carries its elements' errors in proportion.", "The states at the Fermi level are averaged over about 0.1 eV.", "A label such as Pd1 counts that element's sites, in the structure's order.", "The formation energy is relative to bcc W, fcc Pd (ferromagnetic in r²SCAN, unlike the real metal; the moments lower that metal by about 10 meV per Pd atom) and hcp Zn.", "Our list of phases has no other structure of this formula, so none was compared."], "structure": {"cell": {"a": 3.879, "c": 11.692}, "sites": [["W", "1a", 0, 0, 0], ["Pd", "1c", 0.5, 0.5, 0], ["Pd", "2e", 0, 0.5, 0.5], ["Pd", "2h", 0.5, 0.5, 0.3303], ["Pd", "4i", 0, 0.5, 0.1618], ["Zn", "2g", 0, 0, 0.3405]], "relaxed_in": "r²SCAN", "before_relaxation": {"source": "a calculated one from the Alexandria database", "space_group": "P4/mmm", "cell": {"a": 3.914, "c": 11.833}, "sites": [["W", "1a", 0, 0, 0], ["Pd", "1c", 0.5, 0.5, 0], ["Pd", "2e", 0, 0.5, 0.5], ["Pd", "2h", 0.5, 0.5, 0.33], ["Pd", "4i", 0, 0.5, 0.1614], ["Zn", "2g", 0, 0, 0.3396]]}}, "values": {"formation_energy_eV_per_atom": -0.255, "energy_above_hull_meV_per_atom": 35, "cohesive_energy_eV_per_atom": 4.24, "band_gap_eV": 0.0, "states_at_fermi_level_per_eV_per_atom": 0.58, "unenhanced_sommerfeld_coefficient_mJ_per_K2_per_mol_of_atoms": 1.37, "density_g_per_cm3": 12.01, "volume_Å3_per_atom": 14.66, "magnetic_order": "none", "formation_energy_with_spin_orbit_eV_per_atom": -0.252, "band_gap_with_spin_orbit_eV": 0.0, "states_at_fermi_level_with_spin_orbit_per_eV_per_atom": 0.59, "dimensions_of_bonding": 3, "is_polar": false, "nearest_neighbours_Å": {"Pd–Zn": 2.69, "Pd–Pd": 2.71, "W–Pd": 2.71}, "neighbours": {"W": "12 Pd (8 at 2.71 and 4 at 2.74 Å) [cuboctahedron]", "Pd1": "8 Pd at 2.71 Å and 4 W at 2.74 Å [cuboctahedron]", "Pd2": "4 Zn at 2.69 Å and 8 Pd (4 at 2.74 and 4 at 2.77 Å) [cuboctahedron]", "Pd3": "4 Zn at 2.75 Å and 8 Pd at 2.77 Å [cuboctahedron]", "Pd4": "2 W at 2.71 Å, 8 Pd (2 at 2.71, 4 at 2.74 and 2 at 2.77 Å) and 2 Zn at 2.85 Å [cuboctahedron]", "Zn": "12 Pd (4 at 2.69, 4 at 2.75 and 4 at 2.85 Å) [cuboctahedron]"}, "shortest_distances_of_other_pairs_Å": {"Zn–Zn": 3.73, "W–W": 3.88, "W–Zn": 3.98}, "lowest_mixture_of_other_formulas": [{"formula": "Pd2Zn", "space_group": "Pnma", "share_of_atoms": 0.5, "formation_energy_eV_per_atom": -0.48, "structure_is_from": "the Materials Project"}, {"formula": "WPd8", "space_group": "I4/mmm", "share_of_atoms": 0.469, "formation_energy_eV_per_atom": -0.107, "structure_is_from": "Alexandria"}, {"formula": "W", "share_of_atoms": 0.031}], "energy_above_that_mixture_meV_per_atom": 35}, "notes_on_the_results": {"notes": ["No lower state came from starting with parallel or opposed spins."]}, "run_times": {"relaxation_and_ground_state": ["The learned potential PET-MAD, first guess at the structure, which DFT may not use (12 atoms): 13 s on 4 vCPUs (Intel Xeon).", "r²SCAN single point, 9 runs (12 atoms): from 8 s (200 k-points, light settings) to 19 s (486 k-points) on 4 vCPUs (AMD EPYC), summing to 1.8 min.", "r²SCAN single point, 3 runs (24 atoms, spin-polarised, light settings): from 14 s (98 k-points) to 17 s (128 k-points) on 16 vCPUs (AMD EPYC), summing to 48 s.", "r²SCAN relaxation (12 atoms, 200 k-points, 4 steps): 11 s on 16 vCPUs (AMD EPYC).", "r²SCAN single point with band energies (12 atoms, 256 k-points, bands at 126 k-points): 12 s on 16 vCPUs (AMD EPYC).", "r²SCAN single point with density of states (12 atoms, 128 k-points, 1,024-point k-mesh for the density of states): 21 s on 4 vCPUs (AMD EPYC).", "r²SCAN+SOC single point with density of states (12 atoms, 128 k-points, 1,024-point k-mesh for the density of states): 22 s on 16 vCPUs (AMD EPYC).", "Together these used 34 vCPU-minutes."]}}